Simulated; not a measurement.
{"formula": "Tl2CoI4", "space_group": "P2_1/m", "property": "Bader charges", "method": {"name": "r²SCAN+U+rVV10 (U = 2.3 eV on Co), with Bader's analysis of the density", "program": "our DFT code", "known_error": "In our tests on over 100 crystals, our DFT code's and VASP's mean charges of an element differed by 0.01 e in the median, and by about 0.3 e at most, in perchlorates, where our DFT code's match a calculation with all the electrons."}, "notes": ["A Bader charge is not an oxidation state: in a salt it's usually smaller, and in an alloy it also counts how the atoms share the space.", "Our own script averages the atoms' charges, and gives any maximum of the density on a bond between two like atoms of a non-metal or metalloid to those atoms.", "The values leave out spin–orbit coupling.", "The remaining notes are on the crystal's structure and ground state.", "In our tests on five chlorides and bromides, the gap in r²SCAN with a U was up to 1.5 eV too narrow.", "With spin–orbit coupling a gap in r²SCAN+U+rVV10 is usually too narrow, so it needn't be nearer the real one than the gap without.", "r²SCAN+U+rVV10 can choose the wrong magnetic order, or give one to a crystal that really has none."], "caution": "The crystal's structure or ground state is in some doubt; see the notes after the results.", "structure": {"cell": {"a": 7.629, "b": 7.875, "c": 9.473, "beta": 108.18}, "sites": [["Tl", "2e", 0.2248, 0.25, 0.0511], ["Tl", "2e", 0.2576, 0.25, 0.5709], ["Co", "2e", 0.7865, 0.25, 0.2036], ["I", "2e", 0.5816, 0.25, 0.3775], ["I", "2e", 0.603, 0.25, 0.9209], ["I", "4f", 0.0137, 0.5054, 0.2672]], "relaxed_in": "r²SCAN+U+rVV10 (U = 2.3 eV on Co)", "starting_structure": "a calculated one from the Materials Project"}, "values": {"mean_charges_e": {"Tl": 0.63, "Co": 0.87, "I": -0.53}, "mean_basin_volumes_Å3": {"Tl": 32.9, "Co": 14.9, "I": 47.4}}, "ground_state": {"method": "r²SCAN+U+rVV10", "program": "our DFT code", "energy_above_hull_meV_per_atom": 0, "magnetic_order": "antiferromagnetic"}, "notes_on_the_results": {"notes": ["The remaining notes are on the crystal's structure and ground state.", "The ground state's band edges weren't searched for again with spin–orbit coupling, so its gap with that may be too wide."]}, "run_times": {"this_property": ["Our DFT code, r²SCAN+U+rVV10 single point with Bader charges (28 atoms, 36 k-points, spin-polarised): 3.0 min on 16 vCPUs (Intel Xeon)."]}}